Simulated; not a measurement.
{"film": "amorphous In–Ga–Zn oxide (In:Ga:Zn = 2:3:1)", "defect": "one added H", "method": "Plane-wave PAW DFT in VASP 6.6.1, with the potentials In_d, Ga_d_GW, Zn, O and H, at 450 eV, in a periodic amorphous cell of about 72 metal atoms, made self-consistent at the one k-point (¼, ¼, ¼). Each run begins with a rough one in PBEsol, which in a charged cell gives a BRMIX warning, as it starts from neutral atoms. Every run is a single point at a structure that r²SCAN relaxed in our DFT code, in a cell that a learned potential had quenched. A defect's structure is a minimum from a search about one site. It needn't be the lowest there, nor its charge the stable one. The cell has one defect for about 100 O, and a uniform background cancels any charge. Its O are matched to the perfect film's by the least movement, which also names any vacant site, and a distance from the defect is from the nearest of that site and its H. r²SCAN and LAK are meta-GGAs, and HSE06 is a screened hybrid. A shift is a core electron's binding energy, as XPS sees it, less its element's mean in the perfect cell. An initial-state shift has no hole, and is that of the depth of r²SCAN's 1s level, for the metals too. A shift with the hole comes from the cost in total energy of taking an electron from one atom's O 1s, In 3d, Ga 2p or Zn 2p shell and out of the cell, while the valence electrons relax, without spin, and the atoms and the other core electrons are held. That cost less the 1s level's depth is set against its mean over eight O, or two atoms of that metal, drawn at random from the perfect cell, and the difference is added to the initial-state shift. A defect's cell is aligned with the perfect one on the levels of the half of the atoms that lie furthest from the defect. The atoms described are any hydroxyl's O, the nearest metal to any H on metal and, where electrons are trapped, the nearby metal or pair of metals whose spheres gain most s electrons in r²SCAN. Beside an H, those must also match the metals that hold the electrons in our DFT code. If that leaves no O or no metal, the most changed one is added, which is that within 4 Å whose 1s level the defect moves most, up or down. In, Ga and Zn count as bonded to O within 2.65, 2.35 and 2.5 Å, and to H within 2.45, 2.2 and 2.25, and H to O within 1.3.", "film's_making": "The film is modelled by 8 cubic, periodic and stoichiometric cells of 174 atoms, with no surface and no hydrogen of their own. A learned potential cooled each from a melt, at 10 K/ps from 1,900 to 700 K, at no pressure. r²SCAN relaxed the cells to zero pressure, though a cube keeps a shear stress of about 1 GPa, and aged them: it put a vacancy (neutral, and +2) or a proton at each O, or a hydride beside each metal atom, relaxed, undid that and relaxed again, and kept any form that was over 0.04 eV lower with no O–O or metal–metal bond. A wider search can still find lower ones. A sputtered or ALD film isn't made so, and its structure may differ.", "known_errors": "An initial-state shift can have the wrong sign beside a defect: in our first 450 or so defects, r²SCAN's hole added 0.4 to 1.0 eV at a hydroxyl, and took 0.3 to 1.0 eV from a metal with trapped electrons, 0.2 ± 0.1 from a hydride's metal and 0.1 ± 0.2 from an O beside a vacancy. Beside a charged defect that was alone, with no free carriers, the shifts would be roughly 0.2 eV higher for each positive charge and lower for each negative one, which can be 100% of them, and that isn't added. The few drawn atoms leave the zero of the shifts with a hole unsure by about 0.04 eV, or 8% of a shift of 0.5 eV. In five defects' cells, a cutoff of 600 eV or four k-points moved r²SCAN's shifts by at most 0.01 eV, or 2% of their mean size. Between gases, such shifts were within about 5% of those of PySCF with all electrons, though each metal had only two or three gases. No larger cell was tried, and no second code has repeated a film.", "lab_check": "Against hydroxyls' measured O 1s shifts in eight crystalline hydroxides and oxyhydroxides, r²SCAN's were 14% (0.16 eV) off on average, mostly too small, which passes our bar of 25%. LAK's and HSE06's were 12% off. In amorphous InGaZnO₄, ZnGa₂O₄ and ZnAl₂O₄, seven separations of O 1s from a metal's line, less the same in that metal's own oxide, were 92% (0.23 eV) off in r²SCAN, which misses that bar, though the sources themselves scatter by 0.1 to 0.3 eV. The shifts of metal–metal bonds in GaSe and InSe had the right sign and were 33% too small, but are too few for a test. No shift at a vacancy or a hydride was checked.", "series": "XPS shifts: added H atoms in amorphous In–Ga–Zn oxide (In:Ga:Zn = 2:3:1)", "cell": {"name": "cell 5, site 98", "atoms_with_no_defect": "In24 Ga36 Zn12 O102", "side_Å": 12.95, "film's_density_g/cm³": 5.81}, "charge": "−1", "hydrogen_is": "H on metal", "atoms_within_4_Å_of_the_defect_or_described_below,_by_their_numbers_in_this_cell,_xyz_in_Å": "H 174: 0.00 0.00 0.00; Zn 70: 1.30 1.11 -0.30; Zn 64: -0.65 -0.17 1.84; In 0: -0.90 -2.11 -0.84; O 95: -0.17 2.32 -1.29; O 98: 1.05 -2.54 -0.17; In 16: -2.18 1.65 -0.50; O 164: -1.45 -2.02 1.27; O 131: -0.23 1.78 2.22; O 124: -2.60 0.37 1.14; O 112: 1.09 -0.79 2.60; O 128: 2.89 0.44 0.82; O 137: 2.22 0.43 -2.08; O 81: -2.42 0.09 -1.94; O 170: -0.26 -1.39 -2.77; O 88: 1.85 3.00 0.43; Ga 32: 1.41 -0.88 -3.15; Ga 56: 2.41 0.48 2.59; In 3: 1.89 -2.52 1.71; Ga 26: 0.24 3.76 -0.02; Ga 40: -3.32 -1.45 1.06; O 144: -1.63 3.49 0.59; O 157: -3.17 -2.30 -0.69", "about_this_form": ["This form came from a search for H on metal, which usually isn't the lowest at this charge: in r²SCAN a hydroxyl beside a metal–metal bond is often lower.", "The film doesn't go back once this defect is undone, so its changes include a lasting rearrangement."], "atoms": [{"line": "O 1s of atom 131", "is": "the most changed O within 4 Å", "neighbours_(and_how_many_O_each_metal_has)": "Ga at 1.86 Å (5 O), Zn at 2.03 Å (5 O), In at 2.10 Å (6 O)", "from_the_defect_Å": 2.85, "in_the_perfect_film": "Ga at 1.88 Å (5 O), Zn at 2.10 Å (5 O), In at 2.11 Å (6 O), Ga at 2.13 Å (5 O)", "moved_from_there_Å": 0.51, "initial-state_shift_in_r²SCAN_eV": -1.0, "of_which_the_change_from_the_perfect_film_eV": -0.49, "shift_with_the_hole_eV": {"r²SCAN": -1.13, "LAK": -1.15, "HSE06": -1.15}}, {"line": "Zn 2p of atom 70", "is": "the nearest metal to an H on metal", "neighbours": "O at 2.05, 2.10, 2.12 and 2.14 Å; H at 1.74 Å; nearest metal Ga at 2.87 Å", "from_the_defect_Å": 1.74, "in_the_perfect_film": "O at 2.02, 2.07, 2.09, 2.09 and 2.17 Å; nearest metal Ga at 2.89 Å", "moved_from_there_Å": 0.06, "initial-state_shift_in_r²SCAN_eV": 0.02, "of_which_the_change_from_the_perfect_film_eV": 0.37, "shift_with_the_hole_eV": {"r²SCAN": -0.15, "LAK": -0.12, "HSE06": -0.18}}], "other_atoms_within_4_Å": {"columns": "the atom (and its neighbours), its distance from the defect in Å, its initial-state shift in r²SCAN, and the change in that from the perfect film, in eV", "rows": ["Zn 64 (5 O and 1 H, was 5 O) 1.96 -0.62 -0.01", "In 0 (5 O and 1 H, was 6 O) 2.44 0.28 0.25", "O 95 (InGa2Zn) 2.65 -0.27 0.35", "O 98 (In3) 2.75 -0.51 0.11", "In 16 (6 O) 2.78 0.11 -0.03", "O 164 (InGaZn2) 2.79 -0.02 -0.12", "O 124 (InGa2Zn, was In2Zn2) 2.87 0.06 0.47", "O 112 (InGaZn) 2.92 -0.36 -0.12", "O 128 (Ga2Zn) 3.03 -0.02 -0.03", "O 137 (GaZn3) 3.07 0.47 0.04", "O 81 (In3) 3.11 -0.29 0.16", "O 170 (In2Ga) 3.11 0.10 0.27", "O 88 (InGaZn) 3.55 -0.88 -0.08", "Ga 32 (4 O) 3.56 0.04 0.15", "Ga 56 (4 O) 3.57 -0.26 -0.08", "In 3 (5 O) 3.59 -0.13 0.05", "Ga 26 (5 O) 3.77 -0.46 0.15", "Ga 40 (5 O) 3.78 0.10 -0.12", "O 144 (InGa2Zn) 3.90 0.02 0.01", "O 157 (In2Ga2) 3.97 0.17 0.00"]}, "initial-state_shifts_in_r²SCAN_of_the_cell's_102_O": {"mean_change_from_the_perfect_film_of_the_13_within_4_Å_eV": 0.04, "greatest_eV": {"here": 0.91, "at_the_same_sites_in_the_perfect_film": 1.01}, "number_over_+0.8_eV": {"here": 1, "at_the_same_sites_in_the_perfect_film": 2}}, "rough_addition_to_the_shifts_beside_the_defect_if_it_were_alone,_with_no_background_or_free_carriers,_as_a_point_charge_in_the_film's_calculated_static_permittivity_eV": -0.2, "mean_seconds_for_one_hole_on_16_vCPUs,_with_the_last_two_starting_from_r²SCAN's_orbitals": {"the start in PBEsol": 334, "r²SCAN": 578, "LAK": 760, "HSE06": 3457}, "run_times": ["r²SCAN ground state, with core levels and field gradients, in VASP, 2 runs (174 to 175 atoms): 740 to 768 s each on 16 vCPUs (AMD EPYC, Intel Xeon).", "single points with a core hole in r²SCAN, then LAK, then HSE06, in VASP, 2 runs (175 atoms): 4,018 to 6,247 s each on 16 vCPUs (AMD EPYC, Intel Xeon).", "LAK ground state, with core levels and field gradients, in VASP (175 atoms): 625 s on 16 vCPUs (Intel Xeon).", "HSE06 ground state, with core levels and field gradients, in VASP (175 atoms): 4,223 s on 16 vCPUs (AMD EPYC)."]}